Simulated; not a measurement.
{"material": "amorphous Ti₆₂Mg₃₈ oxide", "nominal_atomic_percent": {"Mg": 14.5, "O": 61.83, "Ti": 23.66}, "how_its_cells_were_made": "The learned potential PET-MAD-S 1.6 cooled 6 melts of about 101 atoms (starting temperature 2800 to 3300 K) at 61 to 73 K/ps, with its pressure corrected to DFT's, to 45% of their starting temperature, and then to 300 K in a few ps. VASP, in r²SCAN+rVV10 without spin, then relaxed each glass's atoms and volume at 0 K. Springs kept the hot anions from pairing. So fast a quench leaves more disorder than a real glass has, and the composition may really crystallise or unmix.", "cell": "Number 6 of 6. One cell's values scatter about the glass's.", "atoms_in_the_cell": {"Mg": 14, "O": 62, "Ti": 24}, "structure": {"method": "A learned potential's quench, last relaxed in r²SCAN+rVV10 by our DFT code.", "cubic_cell_side_angstrom": 10.425, "positions_angstrom": {"Mg": [[5.03, 4.8, 3.35], [1.38, 0.33, 9.37], [1.81, 3.34, 4.69], [8.27, 2.28, 10.07], [5.74, 7.67, 8.97], [4.71, 8.44, 2.01], [9.44, 6.86, 0.95], [2.18, 6.38, 2.93], [6.11, 1.62, 2.24], [10.4, 8.5, 3.45], [5.97, 5.74, 0.69], [3.09, 5.8, 10.2], [2.92, 7.81, 7.45], [8.77, 1.95, 4.71]], "O": [[2.86, 1.42, 3.96], [0.97, 7.05, 4.37], [9.79, 6.58, 9.46], [0.71, 4.54, 5.71], [1.07, 7.12, 7.11], [8.78, 6.33, 5.25], [3.42, 3.2, 5.84], [5.25, 0.96, 8.76], [3.3, 7.14, 1.28], [5.95, 8.18, 3.69], [1.25, 9.97, 4.71], [6.48, 4.02, 6.66], [7.46, 0.83, 3.66], [8.94, 3.02, 6.37], [1.04, 2.01, 6.93], [7.93, 0.57, 0.63], [1.8, 4.1, 8.08], [10.28, 1.35, 10.26], [5.01, 0.14, 4.27], [7.84, 1.25, 8.28], [2.46, 4.31, 3.14], [0.76, 7.53, 1.76], [0.33, 9.19, 10.1], [3.01, 9.14, 2.89], [4.34, 6.33, 6.84], [5.26, 2.9, 3.66], [7.98, 5.46, 0.4], [9.0, 6.26, 2.74], [4.59, 3.45, 8.21], [8.15, 3.85, 4.08], [9.86, 3.81, 1.53], [0.24, 2.12, 4.11], [2.76, 1.68, 9.22], [2.09, 7.42, 9.42], [4.33, 2.07, 1.13], [9.78, 3.65, 9.23], [6.61, 9.5, 6.31], [5.45, 10.23, 1.15], [9.2, 8.66, 7.75], [1.23, 9.72, 7.67], [9.3, 5.22, 7.29], [9.24, 0.3, 6.08], [0.01, 10.23, 2.39], [3.43, 0.64, 6.48], [7.15, 3.67, 9.06], [8.55, 8.63, 1.01], [5.86, 1.57, 6.32], [3.92, 6.33, 3.95], [4.83, 5.9, 9.41], [1.61, 2.08, 1.6], [5.99, 7.75, 0.58], [7.28, 3.03, 1.43], [4.36, 8.9, 8.27], [1.98, 4.3, 0.35], [6.41, 5.98, 5.08], [8.4, 8.65, 4.02], [3.84, 8.61, 5.71], [6.63, 5.61, 2.59], [6.99, 9.23, 8.98], [4.42, 4.7, 1.38], [6.98, 6.22, 8.2], [2.8, 9.97, 0.26]], "Ti": [[4.86, 10.24, 7.18], [0.19, 6.26, 5.74], [4.55, 1.98, 4.99], [6.35, 2.42, 7.91], [9.59, 10.2, 0.79], [8.34, 5.27, 9.04], [8.01, 4.63, 5.79], [4.13, 0.8, 10.32], [2.87, 2.78, 7.67], [6.9, 9.74, 4.4], [0.64, 0.29, 6.31], [3.23, 9.87, 4.45], [10.4, 3.67, 7.38], [0.22, 7.91, 8.59], [4.91, 7.09, 5.13], [8.03, 9.99, 7.49], [7.66, 6.88, 3.77], [0.5, 3.14, 0.35], [5.36, 5.15, 7.81], [3.11, 3.51, 1.64], [2.03, 8.29, 0.66], [1.22, 1.08, 3.11], [6.94, 9.34, 0.36], [8.11, 4.38, 2.22]]}}, "density": {"method": "The volume that VASP's r²SCAN+rVV10 gave after the learned potential's quench.", "known_error": "It was 4% from the measured density (root mean square) in 45 oxide glasses and dense films.", "g_per_cm3": 3.64}, "thermal_conductivity": {"method": "Calculated by the harmonic theory of Allen and Feldman, in r²SCAN+rVV10 without spin, by our plane-wave PAW DFT code. That relaxed the cell's atoms again at its volume, to 0.003 eV/Å, and found its force constants by perturbation theory, at 500 eV and Γ. They were interpolated to 4×4×4 wavevectors, with the long-ranged forces of the Born charges. A mode's diffusivity sums its couplings to the others by the heat flux, and we gave that sum's delta function a Gaussian's standard deviation of 1.2 meV, which is four spacings of the lower half of the modes. The modes have Bose–Einstein statistics, and the structure is frozen at every temperature. Anharmonicity, the long free paths of sound waves, any electrons' heat and a film's interfaces are left out.", "known_error": "It usually reads low, and it failed its check on films. For about 55 bulk oxide glasses at room temperature, it gave a median 0.8 of the measured value, and 0.65 to 1.1 for eight in ten. About a quarter of those were measured as diffusivities, which we multiplied by our own heat capacities. For 19 oxide and nitride films the median was 0.8 too, but that range was 0.5 to 1.6, and it predicted the changes between one laboratory's films no better than assuming none. In–Zn and In–Ga–Zn oxides read 0.45 to 0.75, and no oxide of Hf or Zr could be checked. Other temperatures are nearly unchecked, and the cold values can be much lower still, as Si₃N₄'s was at 100 K.", "at_300_k_w_per_m_k": 1.3, "along_x_y_and_z_at_300_k_w_per_m_k": [1.37, 1.27, 1.28], "by_temperature_w_per_m_k": {"100 K": 0.575, "150 K": 0.86, "200 K": 1.06, "250 K": 1.2, "300 K": 1.3, "400 K": 1.43, "500 K": 1.5, "600 K": 1.54}}, "dielectric_response": {"method": "Perturbation theory in r²SCAN+rVV10 by our DFT code, on a shifted 2×2×2 mesh, with the ions' part from the harmonic modes at Γ. One soft mode can dominate that part in a cell.", "known_error": "These weren't themselves checked against measurements. In 356 oxide cells both constants were a median 2% above those of a method in VASP, whose static constant erred by about 25% against measured oxides. That one was 1.6 to 1.8 times too high for five of nine films with much La or Zr, and only 0.4 to 0.6 of the four highest measured constants, those of Nb₂O₅, SrTa₂O₆, LaLuO₃ and a bismuth borate.", "electronic_dielectric_constant": 4.47, "static_dielectric_constant": 21.1, "mean_born_charges_e": {"Mg": 2.29, "O": -2.35, "Ti": 4.73}}, "run_times": ["r²SCAN+rVV10 relaxation, perturbation theory with a field and Allen–Feldman sums in our DFT code (100 atoms): 557 s on 16 vCPUs (AMD EPYC)."]}